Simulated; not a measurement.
{"formula": "Zr2ON2", "space_group": "C2", "property": "relaxed structure and formation energy", "method": {"name": "r²SCAN", "program": "dft", "known_error": "On compounds other than oxides and halides in our tests, it missed measured formation enthalpies by 0.06 eV per atom and volumes by 1.6% on average. Its competing phases and elements may have used any of our builds. Put on one zero, their energies agreed within 0.13 meV per atom in nine of ten, but about one magnetic run in fifty ended in another state."}, "notes": ["A learned potential took the relaxation's first steps, and DFT finished it. No distortion of lower symmetry was looked for, except any that an order of spins or orbitals brings, so the crystal may be unstable against one.", "The hull is built from a list of measured and predicted phases of these elements, in the same method. Most of those were relaxed by a learned potential and then loosely by DFT, which in a few left the potential's cell as it was.", "In our tests the cohesive energies of 22 transition metals missed by 0.4 eV per atom on average, and a compound carries its elements' errors in proportion.", "A label such as Zr1 counts that element's sites, in the structure's order.", "The formation energy is relative to ω-Zr (lower in r²SCAN than its usual form), O₂ molecules and N₂ molecules.", "The gap in r²SCAN is typically 20 to 30% too narrow, by our tests."], "structure": {"cell": {"a": 9.627, "b": 5.474, "c": 10.334, "beta": 108.71}, "sites": [["Zr", "4c", 0.0571, 0, 0.1624], ["Zr", "4c", 0.0611, 0.4871, 0.6619], ["Zr", "4c", 0.2012, 0.9952, 0.5881], ["Zr", "4c", 0.2087, 0.4946, 0.0866], ["O", "2a", 0, 0.3115, 0], ["O", "2b", 0, 0.8209, 0.5], ["O", "4c", 0.0972, 0.6625, 0.2589], ["N", "4c", 0.1042, 0.1571, 0.7572], ["N", "4c", 0.1472, 0.8565, 0.0024], ["N", "4c", 0.1507, 0.3634, 0.5054], ["N", "4c", 0.2466, 0.2136, 0.2507]], "relaxed_in": "r²SCAN", "before_relaxation": {"source": "a calculated one from the Materials Project", "space_group": "C2", "cell": {"a": 9.709, "b": 5.53, "c": 10.447, "beta": 108.63}, "sites": [["Zr", "4c", 0.0577, 0, 0.1623], ["Zr", "4c", 0.0609, 0.4862, 0.6617], ["Zr", "4c", 0.2008, 0.9953, 0.5882], ["Zr", "4c", 0.2092, 0.4949, 0.0871], ["O", "2a", 0, 0.3112, 0], ["O", "2b", 0, 0.8199, 0.5], ["O", "4c", 0.0974, 0.6614, 0.2577], ["N", "4c", 0.1038, 0.1562, 0.7565], ["N", "4c", 0.1475, 0.8567, 0.0027], ["N", "4c", 0.151, 0.364, 0.5055], ["N", "4c", 0.247, 0.2131, 0.2509]]}}, "values": {"formation_energy_eV_per_atom": -2.318, "energy_above_hull_meV_per_atom": 87, "cohesive_energy_eV_per_atom": 7.08, "band_gap_eV": 2.39, "gap_is_direct": true, "least_direct_gap_eV": 2.39, "density_g_per_cm3": 5.83, "volume_Å3_per_atom": 12.9, "magnetic_order": "none", "dimensions_of_bonding": 3, "is_polar": true, "nearest_neighbours_Å": {"Zr–N": 2.04, "Zr–O": 2.08}, "neighbours": {"Zr1": "2 O at 2.08 and 2.33 Å and 4 N at 2.11 to 2.29 Å [ZrO₂N₄ octahedron, uneven bonds, angles 77 to 106°]", "Zr2": "4 N (1 at 2.04, 2 at 2.17 and 1 at 2.31 Å) and 2 O at 2.17 and 2.42 Å [ZrN₄O₂ octahedron, uneven bonds, angles 75 to 107°]", "Zr3": "2 O at 2.09 and 2.27 Å and 4 N at 2.09 to 2.40 Å [ZrO₂N₄ octahedron, uneven bonds, angles 76 to 108°]", "Zr4": "4 N at 2.04 to 2.23 Å and 2 O at 2.17 and 2.53 Å [ZrN₄O₂ octahedron, uneven bonds, angles 74 to 108°]", "O1 and O3": "4 Zr at 2.08 to 2.53 Å", "O2": "4 Zr (2 at 2.09 and 2 at 2.42 Å, the nearest two 126° apart)", "N1, N2, N3 and N4": "4 Zr at 2.04 to 2.40 Å"}, "shortest_distances_of_other_pairs_Å": {"Zr–Zr": 3.17}, "lowest_mixture_of_other_formulas": [{"formula": "Zr3O3N2", "space_group": "Cm", "share_of_atoms": 0.533, "formation_energy_eV_per_atom": -2.903, "structure_is_from": "the Materials Project"}, {"formula": "Zr3N4", "space_group": "Pnma", "share_of_atoms": 0.467, "formation_energy_eV_per_atom": -1.806, "structure_is_from": "the Materials Project"}], "energy_above_that_mixture_meV_per_atom": 73}, "notes_on_the_results": {"notes": ["Through its 2 O and 4 N, each Zr shares a face with 1 Zr, edges with 3 Zr, and corners with 9 Zr (Zr–N/O–Zr 112 to 137°).", "The crystal lies 87 meV per atom above another structure of this formula, one from the Materials Project in space group P1. That structure has a formation energy of −2.404 eV per atom and 13.1 Å³ per atom, and is listed with 40 atoms in its primitive cell. On its own mesh of k-points, that structure's gap is 2.1 eV in r²SCAN.", "No moments survive from a start with parallel spins.", "The band gap is direct, at a point near k = (0, 0.54, 0). Here k is in the reciprocal axes of the conventional cell."]}, "run_times": {"relaxation_and_ground_state": ["The learned potential PET-MAD, first guess at the structure, which DFT may not use (20 atoms): 16 s on 4 vCPUs (AMD EPYC).", "r²SCAN single point (20 atoms, 50 k-points, spin-polarised): 71 s on 4 vCPUs (Intel Xeon).", "r²SCAN single point (20 atoms, 192 k-points): 22 s on 16 vCPUs (Intel Xeon).", "r²SCAN relaxation (20 atoms, 50 k-points, 6 steps): 28 s on 16 vCPUs (Intel Xeon).", "r²SCAN single point with band energies, 2 runs (20 atoms, 50 k-points): 14 s (bands at 32 k-points) and 16 s (bands at 79 k-points) on 16 vCPUs (Intel Xeon).", "Together these used 27 vCPU-minutes."]}}